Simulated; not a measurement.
{"formula": "InNbO4", "space_group": "P2/c", "property": "point defect", "of": {"defect": "Ti on Nb's site"}, "method": {"name": "r²SCAN supercell at one k-point, searched from several starting structures in PBEsol, relaxed in VASP, given its energies by single points in our DFT code, corrected for its size, and set against HSE06's band edges, with VASP's changes of energy in a larger supercell of 240 atoms", "program": "VASP 6.6.1 for the supercells' structures, with our DFT code for their energies, our DFT code for the band edges and the permittivity, and pydefect 0.10.1 for the correction", "known_error": "Twenty-four acceptors' levels were 0.26 eV from measured ones on average, and mostly too deep; formation energies were 0.5 eV off for Schottky and Frenkel pairs, nearly all in halides, and a like calculation of neutral oxygen vacancies was 0.8 eV off; those tests had no larger supercell, with which 21 acceptors' error fell from 0.22 to 0.16 eV. All those tests but the oxygen vacancies' had VASP's energies for the supercells, and not our DFT code's. The cells weren't relaxed again in our DFT code, which would usually change the energies only slightly."}, "notes": ["Charges from +3 to −1 were calculated, in a supercell of 96 atoms whose images lie 11.3 Å apart. There, at one mean-value k-point, away from Γ, VASP relaxed 36 defect structures with PBEsol, and then, with r²SCAN, the best at each charge that the defect held. A relaxation stops, often at its first step in the second functional, once it is predicted to gain under 4 meV more in the first or 8 meV in the second, and that gain is counted. One that runs out of steps may have up to 50 meV left. The size correction (after Kumagai and Oba) uses a static permittivity of 16 to 26 by axis.", "Where Ti has a partly filled d or f shell, its levels are less sure, since r²SCAN misplaces such a shell.", "The remaining notes are on the crystal's structure and ground state.", "In a wide-gap oxide of Ti, V, Nb, Ta, Mo or W, the gap in r²SCAN is typically 0 to 15% below the measured edge of absorption, by our tests."], "values": {"host_band_gap_eV": 4.8, "stable_charges": [3, 1, -1], "further_charges_may_be_stable": true, "transition_levels": [{"charges": "+3/+1", "above_valence_band_eV": 0.8, "below_conduction_band_eV": 4.0}, {"charges": "+1/-1", "above_valence_band_eV": 1.15, "below_conduction_band_eV": 3.66}], "formation_energy_with_fermi_level_at_valence_band_top_eV": {"+3": -0.96, "+2": -0.1, "+1": 0.64, "-1": 2.93}, "formation_energy_with_fermi_level_in_mid_gap_eV": 0.53, "growth_for_these_energies": {"favours_the_defect": "most", "chemical_potentials_from_elements_at_0_K_eV": {"Ti": -7.78, "Nb": -7.68}, "in_equilibrium_with": ["O₂ gas at 1000 K and 1 bar", "solid In₂O₃ from the Materials Project", "solid TiO₂ from the Materials Project"]}}, "structure": {"cell": {"a": 4.858, "b": 5.798, "c": 5.153, "beta": 91.02}, "sites": [["In", "2e", 0, 0.1811, 0.25], ["Nb", "2f", 0.5, 0.6782, 0.25], ["O", "4g", 0.2403, 0.1188, 0.5985], ["O", "4g", 0.2851, 0.3974, 0.0615]], "relaxed_in": "r²SCAN", "starting_structure": "a measured one from the Crystallography Open Database"}, "ground_state": {"method": "r²SCAN", "program": "our DFT code", "energy_above_hull_meV_per_atom": 0, "magnetic_order": "none"}, "notes_on_the_results": {"notes": ["Aligned by the mean electrostatic potential, HSE06's valence-band top lies 0.73 eV below r²SCAN's, and its conduction-band bottom 0.35 eV above r²SCAN's, whose gap is 3.73 eV with the supercell's settings. Unless it is said below, a deep level stays put while those edges move, so its depth changes by that edge's shift.", "The formation energies and levels are from single points in our DFT code with r²SCAN, at the same k-point, on the structures that VASP relaxed: the perfect cell's and the defect's at charges of +3, +2, +1, 0 and −1, and also as the trapped hole distorts it. The elements' energies are our DFT code's too, as the chemical potentials are. The structures, the spins, the orbitals that decide which states count, the changes in the larger supercell and the relaxation that follows a capture are VASP's. So are r²SCAN's own gap and band edges above.", "With r²SCAN, VASP also relaxed the states that are stable or nearly so in a larger supercell, of 240 atoms whose images lie 15.5 Å apart, and corrected them likewise. That changed their energies by −0.04 eV at +3, −0.04 eV at +2, −0.04 eV at +1, −0.17 eV at 0, +0.02 eV at 0 with the hole trapped and −0.02 eV at −1. The results include those changes, while the structures, the relaxation that follows a capture and any other state's energy are the first cell's. Counting from the valence-band top, the first cell alone gave (+3/+1) at 0.80 eV; (+1/0) at 1.11 eV; (0/−1) at 1.16 eV.", "The level (+3/+1) takes more than one electron at once, but there the charge +2 lies 0.07 eV higher, so near that a negative U isn't shown. The level (+1/−1) takes more than one electron at once, but there the charge 0 lies 0.02 eV higher with its hole self-trapped (and its self-interaction taken out), so near that a negative U isn't shown.", "At a charge of −1, it has 6 O at 1.85 to 2.15 Å, where Nb had 6 O at 1.88 to 2.16 Å. At a charge of +1, it has 6 O at 1.78 to 2.27 Å, where Nb had 6 O at 1.88 to 2.16 Å, and lies 0.4 Å off the site, and one O atom has moved 1.2 Å off its site, and two O have formed a bond of 1.49 Å. At a charge of +3, it has 5 O at 1.82 to 2.09 Å, where Nb had 6 O at 1.88 to 2.16 Å (of which 1 O is now 2.27 Å away), and lies 0.5 Å off the site, and one O atom has moved 1.6 Å off its site, and two O have formed a bond of 1.46 Å.", "The following capture's numbers are only for information, and aren't settled, since one of its two states is never stable. At a charge of 0 the defect can capture an electron from the conduction-band bottom, which frees 3.68 eV. The atoms then move, by 2.6 amu^½ Å in mass-weighted distance, and give 1.16 eV to phonons, so the emission peaks at 2.52 eV. Of that relaxation, 0.29 eV is the correction for the cell's size, mostly for the ions' polarisation beyond it. The motion and its forces are only those within the cell. By the forces that set off that motion, the phonons' mean energy is 51 meV, and so the Huang–Rhys factor is 23. That makes the band 0.57 eV wide at half its height in the cold, and 0.66 eV at 300 K. The two states' parabolas cross 1.4 eV up, which is the classical barrier to capture without light. Any error in HSE06's gap passes into these energies. This capture is at the level (0/−1), 1.12 eV above the valence-band top and 3.68 eV below the conduction-band bottom. That isn't among the levels above, since the state at a charge of 0 misses being stable by 0.02 eV where it comes nearest. In that state the hole traps itself. 79% of its orbital is on one O. The O's bond to Ti, of 1.85 Å, lengthens by 0.26 Å, and its 2 bonds to In, of 2.13 to 2.21 Å, lengthen by 0.06 Å. Stiff modes rule the phonons' mean energy, so the Huang–Rhys factor is a lower bound. This isn't the light of a transition within Ti's own d or f shells, which wasn't calculated. The electron is taken from its band's edge, though by this method it first traps itself in this crystal, by 0.21 eV, which would lower the zero-phonon line by as much. In our tests in GaN, this method's emission peaks were 0.15 to 0.9 eV too low.", "With the Fermi level at the valence-band top, the formation energy is 1.81 eV at a charge of 0. By these runs that charge is never stable.", "O₂ is taken as no richer than at 1000 K and 1 bar, and all else is at 0 K. With the Fermi level less than 0.32 eV above the valence-band top, or less than 1.87 eV below the conduction-band bottom, its energy is below zero, so it would form until it had pushed the Fermi level back.", "This Ti has no valence electron left to give once the defect's charge is −1, so at +1 and +3 the further holes are on the host's atoms. Only the nearest neighbours are listed, so longer bonds may be left out. In such a compound of Nb, HSE06's gap may be too wide as well as too narrow, and the levels' depths err with it. The edges' error also passes into the formation energies of charged states, and of those with a shallow or localised carrier."]}, "run_times": {"this_property": ["Our DFT code, r²SCAN single point, 8 runs: from 4 s (12 atoms, 72 k-points) to 2.0 min (96 atoms, 1 k-point, spin-polarised) on 4 vCPUs, summing to 8.0 min.", "Our DFT code, HSE06 single point with band energies (12 atoms, 36 k-points, bands at 12 k-points): 70 s on 16 vCPUs (AMD EPYC).", "Our DFT code, r²SCAN single point with band energies, 2 runs (12 atoms, 128 k-points): 10 s (bands at 4 k-points) and 17 s (bands at 18 k-points) on 4 vCPUs.", "Our DFT code, r²SCAN DFPT Γ-point phonons, permittivity and Born charges with their ground state (12 atoms, 72 k-points, further k-points of its own for the field's response): 79 s on 4 vCPUs (Intel Xeon Platinum 8375C).", "pydefect, finite-size charge corrections, 51 runs: 2 to 5 s each on 4 vCPUs, summing to 2.3 min.", "Its runs, timed or not, include those on the perfect crystal, and any on an element, but not those behind its hull of competing phases."]}}